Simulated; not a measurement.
{"series": "Core levels of the compounds MF5, as free molecules", "what_changes": "the central atom M", "about": "These values are gathered from the members' own records, and the series may have further members that aren't given here. A pair of members is compared in the methods that have both. The methods disagree on it if two put it in opposite orders, each by more than any stated margin, and it's otherwise too close to tell if one is within that margin. Signs are counted likewise. A percentage is null where the mean size is within the margin. Agreement between methods doesn't show that they're right.", "quantities": [{"quantity": "F 1s binding energy from the vacuum level, in eV", "methods_and_checks": ["Plane-wave PAW DFT in VASP 6.6.1, as the difference of total energies with and without a core hole, corrected on a surface for the hole's periodic images. Each functional takes the same structure, which r²SCAN+rVV10 in our DFT code relaxed, mostly from a learned potential's proposal. Each element's binding energies are tied to one measured line, so the functionals' agreement on their size shows little, and it's their changes between members that test them. The runs have a frozen core, and on our test molecules r²SCAN's 2p shifts of Al, Si, P and S were on average 6 to 7% larger than all-electron PySCF's, by up to 0.6 eV, and some metals' were off by as large a share or more. A small shift whose initial- and final-state parts nearly cancel can be off by a larger one. A member with unlike atoms of an element gives the sort that its note names. Unless the quantity names an element, that atom can be of another element from one member to the next, as the one that binds comes first. Outside metals each face has its own zero, its vacuum level, so a change of binding energy between faces includes that of their potentials, and spectra wouldn't show it as it stands. Members can differ in their site and coverage, and their own records have the known errors."], "members": [{"member": "PF5", "note": "1s of F bonded to P; the mean of 2 at 694.15 and 3 at 695.28 in r²SCAN", "r²SCAN": 694.83, "HSE06": 694.82, "RPBE": 694.56, "PBEsol": 694.75}, {"member": "NbF5", "note": "1s of F bonded to Nb; the mean of 2 at 692.44 and 3 at 693.27 in r²SCAN; its sort is unchecked against measurements", "r²SCAN": 692.94, "HSE06": 692.98, "RPBE": 692.72, "PBEsol": 692.92}, {"member": "IF5", "note": "1s of F bonded to I; the mean of 4 at 692.84 and 1 at 693.90 in r²SCAN", "r²SCAN": 693.05, "HSE06": 693.02, "RPBE": 692.81, "PBEsol": 693.0}, {"member": "TaF5", "note": "1s of F bonded to Ta; the mean of 2 at 692.56 and 3 at 693.46 in r²SCAN; its sort is unchecked against measurements", "r²SCAN": 693.1, "HSE06": 693.12, "RPBE": 692.88, "PBEsol": 693.08}], "agreement": {"margin": 0.1, "all methods": {"on_each_member's_sign": {"agree": 4, "disagree": 0}, "on_each_pair's_order": {"agree": 4, "disagree": 0, "too_close_to_tell": 2}}, "HSE06 against r²SCAN": {"on_each_member's_sign": {"agree": 4, "disagree": 0}, "on_each_pair's_order": {"agree": 4, "disagree": 0, "too_close_to_tell": 2}, "mean_difference": 0.005, "mean_absolute_difference_as_percent_of_the_mean_size": 0.0, "mean_absolute_difference_in_changes_between_members_as_percent_of_their_mean_size": 4.2}, "RPBE against r²SCAN": {"on_each_member's_sign": {"agree": 4, "disagree": 0}, "on_each_pair's_order": {"agree": 4, "disagree": 0, "too_close_to_tell": 2}, "mean_difference": -0.238, "mean_absolute_difference_as_percent_of_the_mean_size": 0.0, "mean_absolute_difference_in_changes_between_members_as_percent_of_their_mean_size": 3.0}, "PBEsol against r²SCAN": {"on_each_member's_sign": {"agree": 4, "disagree": 0}, "on_each_pair's_order": {"agree": 4, "disagree": 0, "too_close_to_tell": 2}, "mean_difference": -0.0425, "mean_absolute_difference_as_percent_of_the_mean_size": 0.0, "mean_absolute_difference_in_changes_between_members_as_percent_of_their_mean_size": 3.7}}}]}